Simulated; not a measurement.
{"formula": "BiI3", "space_group": "R-3", "property": "point defect", "of": {"defect": "I vacancy"}, "method": {"name": "DD-RSH-CAM supercell at one k-point, with the atoms held where r²SCAN+rVV10 left them after a search in PBEsol, and corrected for its size", "program": "VASP 6.6.1, with our DFT code for the band gap and the permittivities, and pydefect 0.10.1 for the correction", "known_error": "Seven anion vacancies' levels were 0.2 eV from measured ones on average."}, "notes": ["Charges from +1 to −3 were calculated, in a supercell of 48 atoms whose images lie 13.5 Å apart. There, at one mean-value k-point, away from Γ, VASP relaxed 14 defect structures with PBEsol, and then, with r²SCAN+rVV10, the best at each charge that the defect held. A relaxation stops, often at its first step in the second functional, once it is predicted to gain under 4 meV more in the first or 8 meV in the second, and that gain is counted. One that runs out of steps may have up to 50 meV left. The size correction (after Kumagai and Oba) uses a static permittivity of 6.1 to 16.1 by axis.", "Only the nearest neighbours are listed, so longer bonds may be left out.", "The remaining notes are on the crystal's structure and ground state.", "Without spin–orbit coupling, the gap in r²SCAN+rVV10 of a compound of Pb, Bi or Po can be far wider than the real one, as it is in PbTe and Bi₂Te₃.", "With spin–orbit coupling a gap in r²SCAN+rVV10 is usually too narrow, so it needn't be nearer the real one than the gap without."], "caution": "Some of these results are doubtful; see the notes after them.", "structure": {"cell": {"a": 7.55, "c": 20.871}, "sites": [["Bi", "6c", 0, 0, 0.1666], ["I", "18f", 0.0033, 0.3353, 0.9198]], "relaxed_in": "r²SCAN+rVV10", "starting_structure": "a measured one from the Crystallography Open Database"}, "values": {"host_band_gap_eV": 3.51, "stable_charges": [1, -1], "further_charges_may_be_stable": true, "transition_levels": [{"charges": "+1/-1", "above_valence_band_eV": 2.01, "below_conduction_band_eV": 1.5}]}, "ground_state": {"method": "r²SCAN+rVV10", "program": "our DFT code", "energy_above_hull_meV_per_atom": 0, "magnetic_order": "none"}, "notes_on_the_results": {"notes": ["VASP then ran DD-RSH-CAM on five of the defect's structures and on the perfect cell, with the atoms held. Those are the states that were stable in r²SCAN or might become so, and the hybrid hasn't tested any other charge. The valence-band top is the perfect cell's highest level, moved by r²SCAN's step from its k-point to the true top, and the gap of 3.5 eV is DD-RSH-CAM's by our DFT code. These values leave out spin–orbit coupling, which narrows the ground state's gap by 1.22 eV. DD-RSH-CAM's share of exact exchange falls from 100% at short range to 16% at long range, which is the inverse of the crystal's electronic permittivity, and is half way between at 0.4 Å.", "The study in r²SCAN has these doubts. A charge more negative than −1 would be unusual for this defect, and isn't counted. Whether a charge more negative than −1 is stable isn't known, since that turns on an energy that this method can't give. The hybrid ran only on its structures, so a level beside a charge of −2 isn't settled here either.", "As the Fermi level rises through the gap, the defect's charge seems to go from +1 to −1, then −2. (+1/−1) lies 2.01 eV above the valence-band top and 1.50 eV below the conduction-band bottom. It takes more than one electron at once (negative U), and there the charge 0 lies 0.20 eV higher. (−1/−2) isn't settled, and came out 3.15 eV above the valence-band top and 0.36 eV below the conduction-band bottom.", "Counting from the valence-band top, the study from r²SCAN+rVV10's energies, in HSE06's gap of 3.1 eV, has (+1/−1) at 1.68 eV; (−1/−2) at 2.85 eV. That puts (+1/−1) 1.40 eV and (−1/−2) 0.24 eV below HSE06's conduction-band bottom. Not all of that study's levels are settled.", "At a charge of +1, its 2 nearest Bi (at first 3.09 Å away) move about 0.25 Å outwards. At a charge of −1, its 2 nearest Bi (at first 3.09 Å away) move about 0.35 Å inwards. At a charge of −2, with one unpaired electron and 78% of the atoms' spin on one Bi, one Bi atom nearby moves 1.0 Å towards the site, and then has 4 I at 3.08 to 3.67 Å and 1 Bi at 3.16 Å, while one other Bi atom moves 0.6 Å.", "At a charge of −2 the defect has more electrons than its kind usually holds. The extra electrons may be trapped on the host's atoms beside it, and no run shows whether they would be lower if trapped far away."]}, "run_times": {"this_property": ["Our DFT code, r²SCAN DFPT permittivity and Born charges with their ground state (8 atoms, 4×4×4 k-mesh, further k-points of its own for the field's response): 15 s on 16 vCPUs (AMD EPYC).", "Our DFT code, RPA@r²SCAN dielectric matrix at one q-point with its ground state (8 atoms, 1 k-point, 1,433 empty bands, 150 eV screening cutoff): 15 s on 16 vCPUs (AMD EPYC).", "Our DFT code, DD-RSH-CAM single point (8 atoms, 3×3×3 k-mesh): 24 s on 16 vCPUs (AMD EPYC).", "Our DFT code, DD-RSH-CAM's screened stand-in single point with band energies (8 atoms, 3×3×3 k-mesh, bands at 4 k-points): 97 s on 16 vCPUs (Intel Xeon).", "Our DFT code, r²SCAN single point, 2 runs (8 atoms): 5 s (3×3×3 k-mesh) and 10 s (5×5×5 k-mesh) on 4 vCPUs (AMD EPYC).", "Our DFT code, r²SCAN single point with band energies, 3 runs (8 atoms, 3×3×3 k-mesh): from 9 s (bands at 25 k-points) to 12 s (bands at 52 k-points) on 4 vCPUs (AMD EPYC), summing to 32 s.", "Our DFT code, HSE06 single point with band energies (8 atoms, 3×3×3 k-mesh, bands at 4 k-points): 55 s on 16 vCPUs (AMD EPYC).", "Our DFT code, r²SCAN single point with band energies (8 atoms, 4×4×4 k-mesh, bands at 4 k-points): 13 s on 4 vCPUs (AMD EPYC).", "Our DFT code, r²SCAN DFPT Γ-point phonons, permittivity and Born charges with their ground state (8 atoms, 4×4×4 k-mesh, further k-points of its own for the field's response): 80 s on 4 vCPUs (AMD EPYC 9R45).", "pydefect, finite-size charge corrections, 19 runs: 2 to 3 s each on 4 vCPUs, summing to 47 s.", "Its runs, timed or not, include those on the perfect crystal, and the semilocal search for the defect's structures."]}}